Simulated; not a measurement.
{"formula": "Sr2RhTeO6", "space_group": "C2/m", "property": "a calculation that gave no result", "of": {"calculation": "magnetocrystalline anisotropy", "settings": {"functional": "r2SCAN", "self-consistent": false}}, "method": {"name": "magnetocrystalline anisotropy, for the crystal as relaxed in r²SCAN", "program": "dft"}, "notes": ["The remaining notes are on the crystal's structure and ground state.", "The magnetic orders were compared without spin–orbit coupling, which is strong on Rh, and can change which is lowest.", "r²SCAN can choose the wrong magnetic order, or give one to a crystal that really has none."], "caution": "The crystal's structure or ground state is in some doubt; see the notes after the results.", "structure": {"cell": {"a": 10.849, "b": 5.404, "c": 4.955, "beta": 108.2}, "sites": [["Sr", "4i", 0.2284, 0, 0.7164], ["Rh", "2a", 0, 0, 0], ["Te", "2d", 0, 0.5, 0.5], ["O", "4i", 0.3293, 0, 0.2347], ["O", "8j", 0.0722, 0.25, 0.3024]], "relaxed_in": "r²SCAN", "starting_structure": "a calculated one from the Alexandria database"}, "ground_state": {"method": "r²SCAN", "program": "dft", "energy_above_hull_meV_per_atom": 87, "magnetic_order": "antiferromagnetic"}, "notes_on_the_results": {"notes": ["The anisotropy is not settled, since second variation couldn't be solved, and self-consistent runs alone aren't made for an order of so low a symmetry. The finest k-mesh has 60 points, with a smearing of 0.05 eV.", "The remaining notes are on the crystal's structure and ground state.", "Without a U, the gap in r²SCAN of a compound with moments on an open d shell can be several times too narrow."]}, "run_times": {"this_calculation": ["r²SCAN single point with force-theorem magnetic anisotropy, stopped by an error (20 atoms, 60 k-points, spin-polarised): 34 s on 16 vCPUs (AMD EPYC).", "r²SCAN single point (20 atoms, 60 k-points, spin-polarised): 20 s on 16 vCPUs (AMD EPYC).", "pymatgen, Ewald sums of magnetic dipoles: 1 s on 4 vCPUs (AMD EPYC).", "Together these used 14 vCPU-minutes."]}}